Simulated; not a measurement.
{"molecule": "WF5(NEtMe)", "what": "How (ethylmethylamido)pentafluorotungsten ionises, takes up an electron and breaks into ions, in the gas", "formula": "C3H8F5NW", "ligands": {"NEtMe": "ethylmethylamido"}, "about": "Each species is calculated as one molecule in vacuum, in its lowest form found. Molecules are chosen to fill series, and some have never been made.", "series": ["The ions of WF5X, in the gas", "Ions by the loss of F from WF5X, in the gas", "Ions by the loss of X from WF5X, in the gas"], "method": {"program": "PySCF 2.15.1, with density fitting. Our own code converges most of its orbitals, by direct minimisation, moves the atoms, and does some of its sums in a faster order.", "structures": "Relaxed in ωB97X-D3(BJ) and def2-TZVP (def2-SVP on C and H past 12 atoms), with core potentials beyond Kr, and with diffuse s and p functions for an anion. Differences of its forces gave the harmonic vibrations. Hirshfeld's charges and spins rest on spherical, spin-restricted Hartree–Fock atoms in their ground configurations, with fractional fillings.", "search": "A neutral's shapes, conformers and spins were searched with the learned potential OrbMol-v2, and then with DFT. Each ion was relaxed in its likely spins, first in def2-SVP, from the neutral's structure, from forms that the potential proposed and, with up to 8 atoms, from stretched and bent ones. It's the lowest form that any start reached, even if its bonds changed. Other isomers weren't searched for, and may lie lower.", "energies": "Differences of single points on those structures, with all electrons and scalar relativity (X2C), in x2c-TZVPPall with diffuse s, p and d functions (on H, x2c-TZVPall with a diffuse s). Each electronic state is the lowest found in ωB97X-D3(BJ), and the other methods start from it. Open shells are unrestricted, and so is a singlet where that was found to lower it. The main method is ωB97M-V, whose VV10 term is added after convergence, and B2GP-PLYP is a double hybrid. Each species has the spin that is lowest in ωB97M-V, unless all three other functionals put another lower. PBE0, and r²SCAN more so, tend to spread a hole or an extra electron too widely, which makes such ions too stable. An anion counts only if it holds its electron, in ωB97M-V and at its own structure, since the energy of one that doesn't depends on the basis.", "shared_terms": "Every method's value includes the same spin–orbit shift, from two-component X2C with Boettger's screening, in a split-valence basis, with 30% exact and 70% non-collinear Slater exchange, whose spin part is scaled where a transition metal's spin would otherwise change. In tests that scaling itself lowered a state by up to 0.14 eV (2% of an ionisation energy), and which states had it isn't recorded. The shift can also miss much of a degenerate level's lowering, which matters most in small radicals of heavy metals. Adiabatic values and thresholds are for 0 K, with the same unscaled zero-point energies. Vertical ones have none. An affinity is positive where the anion lies below the neutral.", "neutrals_whose_search_was_refined_in_PBE0-D3(BJ)_in_dft": ["WF5(NEtMe)", "WF5", "NEtMe"]}, "checks_against_measurements": ["On 24 measured vertical ionisation energies of transition metals' compounds (d⁰ and d¹⁰ halides and oxides, metallocenes and two carbonyls), ωB97M-V is off by a mean of 0.22 eV (2.3%), which passes the limit of 5% that was set beforehand, as do its trends. It had no case like this one, so this counts as unchecked.", "On 23 measured adiabatic ionisation energies of transition metals' compounds (small oxides, carbonyls, Cp compounds and three monofluorides), ωB97M-V is off by a mean of 0.22 eV (2.9%), which passes the limit of 5% that was set beforehand, as do its trends. It had no case like this one, so this counts as unchecked.", "On 36 measured adiabatic electron affinities of transition metals' compounds (mostly oxides and carbonyls, with only two halides), ωB97M-V is off by a mean of 0.20 eV (9.8%), which passes the limit of 12% that was set beforehand, as do its trends. It had no case like this one, so this counts as unchecked.", "On 14 measured vertical detachment energies (two thirds of them of metal halides' closed-shell anions), ωB97M-V is off by a mean of 0.13 eV (2.7%), but that is too few to judge. It gave no value for 1 more. Its mean signed error is -2.0%, and its largest is 0.22 eV. Its differences between related molecules are 17% off, and 5 of the 5 that are clearly not zero have the right sign. The other methods' mean errors are PBE0-D3(BJ) 11.1% on 14, r²SCAN-D4 15.0% on 14, B2GP-PLYP-D3(BJ) 5.4% on 14, CCSD(T) 1.2% on 14.", "On 16 measured thresholds of dissociative ionisation (of halomethanes, three hydrides and three carbonyls), ωB97M-V is off by a mean of 0.25 eV (2.1%), which passes the limit of 3% that was set beforehand, as do its trends. It had no case like this one, so this counts as unchecked.", "Vertical affinities and the other thresholds have no check of their own."], "check_of_the_search": "120 of these molecules, of up to 25 atoms, were drawn at random and calculated again from other starts, with twice the search. Of 63 main-group ones, 59 kept their ionisation energies and adiabatic affinity within 0.05 eV (about 0.5% of an ionisation energy), and in 1 a value changed by over 0.2 eV or only one search found the ion. Of 57 with a transition metal, 54 kept their ionisation energies and adiabatic affinity within 0.05 eV (about 0.5% of an ionisation energy), and in none a value changed by over 0.2 eV or only one search found the ion.", "check_in_a_second_code": "Psi4 1.11 repeated ωB97M-V's single points for 56 small molecules drawn at random, from its own first guess and with no search for the electronic state. Of 99 adiabatic ionisation energies and affinities, 88 agree within 0.02 eV (about 0.2% of an ionisation energy, or 1% of an affinity), and 9 differ by over 0.1 eV. In 8 of those Psi4's total energies are the higher, as they would be if it stopped in a higher state. The median difference is 0.3 meV. ", "ionisation": {"vertical_ionisation_energy": {"eV": {"ωB97M-V": 10.03, "PBE0-D3(BJ)": 9.91, "r²SCAN-D4": 9.71, "B2GP-PLYP-D3(BJ)": 10.14}, "agreement": "They agree on its sign, and span 0.43 eV (4% of ωB97M-V's).", "of_which_eV": {"spin–orbit": 0.0}}, "adiabatic_ionisation_energy": {"eV": {"ωB97M-V": 9.04, "PBE0-D3(BJ)": 8.95, "r²SCAN-D4": 8.83, "B2GP-PLYP-D3(BJ)": 9.17}, "agreement": "They agree on its sign, and span 0.34 eV (4% of ωB97M-V's).", "of_which_eV": {"zero-point": -0.02, "spin–orbit": 0.0}}, "the_ion's_relaxation_from_the_neutral's_structure_in_ωB97M-V_eV": -0.97, "the_orbital_that_is_emptied_in_ωB97M-V": {"percent_on": {"N 2p": 53, "W 5d": 13, "F 2p": 12, "H 1s": 10, "C 2p": 9}, "rms_radius_Å": 1.7, "without_that_electron_it_is_a": "doublet"}}, "attachment": {"vertical_electron_affinity": {"eV": {"ωB97M-V": 2.3, "PBE0-D3(BJ)": 2.09, "r²SCAN-D4": 1.78, "B2GP-PLYP-D3(BJ)": 2.01}, "agreement": "They agree on its sign, and span 0.52 eV (23% of ωB97M-V's).", "of_which_eV": {"spin–orbit": 0.06}}, "adiabatic_electron_affinity": {"eV": {"ωB97M-V": 2.69, "PBE0-D3(BJ)": 2.46, "r²SCAN-D4": 2.2, "B2GP-PLYP-D3(BJ)": 2.43}, "agreement": "They agree on its sign, and span 0.49 eV (18% of ωB97M-V's).", "of_which_eV": {"zero-point": 0.06, "spin–orbit": 0.05}}, "anion's_vertical_detachment_energy": {"eV": {"ωB97M-V": 3.12, "PBE0-D3(BJ)": 2.88, "r²SCAN-D4": 2.52, "B2GP-PLYP-D3(BJ)": 2.76}, "agreement": "They agree on its sign, and span 0.60 eV (19% of ωB97M-V's).", "of_which_eV": {"spin–orbit": 0.07}}, "the_ion's_relaxation_from_the_neutral's_structure_in_ωB97M-V_eV": -0.35, "the_extra_electron's_orbital_in_the_relaxed_anion_in_ωB97M-V": {"percent_on": {"W 5d": 70, "F 2p": 21, "beyond the free atoms' filled and partly filled shells": 6}, "rms_radius_Å": 1.4, "without_that_electron_it_is_a": "singlet"}}, "breaking": {"a_threshold_is": "The least energy that an electron has to bring, for two parts at rest in their lowest forms. An ion can appear later than that, since no barrier or rate of breaking is calculated, and attachment happens only at the molecule's resonances, which aren't calculated either. A negative threshold means that the step gives out energy. To break a bond into neutrals or an ion pair, an electron usually has to excite the molecule first, which can take several eV more than the energy given. Only the breaks that are listed were calculated, and another, such as one within a ligand or the loss of H2 or HX, may need less.", "breaks": [{"parts": [{"species": "WF4(NEtMe)", "name": "(ethylmethylamido)tetrafluorotungsten", "spins": {"WF4(NEtMe)": "doublet", "WF4(NEtMe)⁺": "singlet", "WF4(NEtMe)⁻": "triplet"}, "in_ωB97M-V_eV": {"adiabatic ionisation energy": 7.8, "adiabatic electron affinity": 1.51}}, {"species": "F", "name": "fluorine atom", "spins": {"F": "doublet", "F⁺": "triplet", "F⁻": "singlet"}, "in_ωB97M-V_eV": {"adiabatic ionisation energy": 17.43, "adiabatic electron affinity": 3.34}}], "thresholds": [{"bond dissociation energy at 0 K": "WF5(NEtMe) → WF4(NEtMe) + F", "eV": {"ωB97M-V": 4.36, "PBE0-D3(BJ)": 4.4, "r²SCAN-D4": 4.85, "B2GP-PLYP-D3(BJ)": 4.53}, "agreement": "They agree on its sign, and span 0.49 eV (11% of ωB97M-V's).", "of_which_eV": {"zero-point": -0.07, "spin–orbit": -0.04}}, {"dissociative ionisation": "e⁻ + WF5(NEtMe) → WF4(NEtMe)⁺ + F + 2 e⁻", "eV": {"ωB97M-V": 12.16, "PBE0-D3(BJ)": 12.0, "r²SCAN-D4": 12.2, "B2GP-PLYP-D3(BJ)": 12.1}, "agreement": "They agree on its sign, and span 0.20 eV (2% of ωB97M-V's).", "of_which_eV": {"zero-point": -0.07, "spin–orbit": -0.03}, "dissociation_energy_of_WF5(NEtMe)⁺_into_these_in_ωB97M-V_eV": 3.13}, {"dissociative ionisation": "e⁻ + WF5(NEtMe) → WF4(NEtMe) + F⁺ + 2 e⁻", "eV": {"ωB97M-V": 21.79, "PBE0-D3(BJ)": 21.83, "r²SCAN-D4": 22.37, "B2GP-PLYP-D3(BJ)": 21.9}, "agreement": "They agree on its sign, and span 0.58 eV (3% of ωB97M-V's).", "of_which_eV": {"zero-point": -0.07, "spin–orbit": -0.04}, "dissociation_energy_of_WF5(NEtMe)⁺_into_these_in_ωB97M-V_eV": 12.75}, {"dissociative attachment": "e⁻ + WF5(NEtMe) → WF4(NEtMe)⁻ + F", "eV": {"ωB97M-V": 2.85, "PBE0-D3(BJ)": 3.08, "r²SCAN-D4": 3.73, "B2GP-PLYP-D3(BJ)": 3.2}, "agreement": "They agree on its sign, and span 0.88 eV (31% of ωB97M-V's).", "of_which_eV": {"zero-point": -0.15, "spin–orbit": -0.04}, "dissociation_energy_of_WF5(NEtMe)⁻_into_these_in_ωB97M-V_eV": 5.54}, {"dissociative attachment": "e⁻ + WF5(NEtMe) → WF4(NEtMe) + F⁻", "eV": {"ωB97M-V": 1.02, "PBE0-D3(BJ)": 1.18, "r²SCAN-D4": 1.56, "B2GP-PLYP-D3(BJ)": 1.17}, "agreement": "They agree on its sign, and span 0.54 eV (53% of ωB97M-V's).", "of_which_eV": {"zero-point": -0.07, "spin–orbit": -0.04}, "dissociation_energy_of_WF5(NEtMe)⁻_into_these_in_ωB97M-V_eV": 3.72}, {"ion pair": "e⁻ + WF5(NEtMe) → WF4(NEtMe)⁺ + F⁻ + e⁻", "eV": {"ωB97M-V": 8.83, "PBE0-D3(BJ)": 8.78, "r²SCAN-D4": 8.91, "B2GP-PLYP-D3(BJ)": 8.74}, "agreement": "They agree on its sign, and span 0.17 eV (2% of ωB97M-V's).", "of_which_eV": {"zero-point": -0.07, "spin–orbit": -0.03}}]}, {"parts": [{"species": "WF5", "name": "tungsten pentafluoride", "spins": {"WF5": "doublet", "WF5⁺": "singlet", "WF5⁻": "triplet"}, "in_ωB97M-V_eV": {"adiabatic ionisation energy": 9.18, "adiabatic electron affinity": 2.35}}, {"species": "NEtMe", "name": "ethylmethylaminyl radical", "spins": {"NEtMe": "doublet", "NEtMe⁺": "singlet", "NEtMe⁻": "singlet"}, "in_ωB97M-V_eV": {"adiabatic ionisation energy, to NEtMe⁺ (rearranged)": 5.19, "adiabatic electron affinity": 0.57}, "notes": ["NEtMe⁺ has 1 stretched or broken C–H bond (1.97 Å) and 1 new N–H contact at a bonding distance (1.02 Å).", "In the search's def2-SVP, the lowest form with the neutral's bonds is a triplet 3.6 eV higher, which may not be a minimum."]}], "thresholds": [{"bond dissociation energy at 0 K": "WF5(NEtMe) → WF5 + NEtMe", "eV": {"ωB97M-V": 2.94, "PBE0-D3(BJ)": 3.03, "r²SCAN-D4": 3.25, "B2GP-PLYP-D3(BJ)": 3.34}, "agreement": "They agree on its sign, and span 0.40 eV (14% of ωB97M-V's).", "of_which_eV": {"zero-point": -0.18, "spin–orbit": -0.11}}, {"dissociative ionisation": "e⁻ + WF5(NEtMe) → WF5⁺ + NEtMe + 2 e⁻", "eV": {"ωB97M-V": 12.13, "PBE0-D3(BJ)": 12.04, "r²SCAN-D4": 11.95, "B2GP-PLYP-D3(BJ)": 12.34}, "agreement": "They agree on its sign, and span 0.39 eV (3% of ωB97M-V's).", "of_which_eV": {"zero-point": -0.12, "spin–orbit": -0.04}, "dissociation_energy_of_WF5(NEtMe)⁺_into_these_in_ωB97M-V_eV": 3.09}, {"dissociative ionisation": "e⁻ + WF5(NEtMe) → WF5 + NEtMe⁺ (rearranged) + 2 e⁻", "eV": {"ωB97M-V": 8.14, "PBE0-D3(BJ)": 8.31, "r²SCAN-D4": 8.62, "B2GP-PLYP-D3(BJ)": 8.52}, "agreement": "They agree on its sign, and span 0.48 eV (6% of ωB97M-V's).", "of_which_eV": {"zero-point": -0.05, "spin–orbit": -0.11}, "dissociation_energy_of_WF5(NEtMe)⁺_into_these_in_ωB97M-V_eV": -0.9}, {"dissociative attachment": "e⁻ + WF5(NEtMe) → WF5⁻ + NEtMe", "eV": {"ωB97M-V": 0.6, "PBE0-D3(BJ)": 0.79, "r²SCAN-D4": 1.13, "B2GP-PLYP-D3(BJ)": 1.07}, "agreement": "They agree on its sign, and span 0.53 eV (88% of ωB97M-V's).", "of_which_eV": {"zero-point": -0.21, "spin–orbit": -0.05}, "dissociation_energy_of_WF5(NEtMe)⁻_into_these_in_ωB97M-V_eV": 3.29}, {"dissociative attachment": "e⁻ + WF5(NEtMe) → WF5 + NEtMe⁻", "eV": {"ωB97M-V": 2.38, "PBE0-D3(BJ)": 2.54, "r²SCAN-D4": 2.75, "B2GP-PLYP-D3(BJ)": 2.77}, "agreement": "They agree on its sign, and span 0.39 eV (16% of ωB97M-V's).", "of_which_eV": {"zero-point": -0.26, "spin–orbit": -0.11}, "dissociation_energy_of_WF5(NEtMe)⁻_into_these_in_ωB97M-V_eV": 5.07}, {"ion pair": "e⁻ + WF5(NEtMe) → WF5⁻ + NEtMe⁺ (rearranged) + e⁻", "eV": {"ωB97M-V": 5.79, "PBE0-D3(BJ)": 6.07, "r²SCAN-D4": 6.49, "B2GP-PLYP-D3(BJ)": 6.24}, "agreement": "They agree on its sign, and span 0.70 eV (12% of ωB97M-V's).", "of_which_eV": {"zero-point": -0.08, "spin–orbit": -0.05}}]}], "notes": ["In ωB97M-V the lowest dissociative ionisation here is e⁻ + WF5(NEtMe) → WF5 + NEtMe⁺ (rearranged) + 2 e⁻, at 8.14 eV. It's the lowest in the other methods too.", "Of the thresholds given, the lowest whose ion keeps its own bonds is e⁻ + WF5(NEtMe) → WF5⁺ + NEtMe + 2 e⁻, at 12.13 eV.", "In ωB97M-V the form found of WF5(NEtMe)⁺ lies 0.90 eV above WF5 and NEtMe⁺ (rearranged), so it's at best metastable, and a loose complex of those would be lower.", "In ωB97M-V the lowest dissociative attachment here is e⁻ + WF5(NEtMe) → WF5⁻ + NEtMe, at 0.60 eV. It's the lowest in the other methods too."]}, "structures": [{"species": "WF5(NEtMe)", "spin": "singlet", "in_ωB97X-D3(BJ)": {"parts": [{"part": "W", "count": 1, "Hirshfeld_charge_e": 0.89}, {"part": "F", "count": 4, "distances_Å": {"W–F": 1.859}, "Hirshfeld_charge_e": -0.2}, {"part": "F", "count": 1, "distances_Å": {"W–F": 1.88}, "Hirshfeld_charge_e": -0.22}, {"part": "NEtMe", "count": 1, "distances_Å": {"W–N": 1.908}, "Hirshfeld_charge_e": 0.1}], "angles_degrees": {"F–W–F": [88, 89, 92, 177, 178], "F–W–N": [91, 92, 179]}, "zero_point_energy_eV": 3.37, "atoms_Å": "W 0.000 0.000 0.000; F -0.765 1.185 1.211; F 1.627 0.024 0.897; F -1.645 -0.088 -0.854; F -0.553 -1.402 1.124; F 0.744 -1.252 -1.150; C 2.741 2.609 -0.908; C 1.913 1.560 -1.643; N 0.547 1.454 -1.108; C -0.317 2.594 -1.395; H 2.794 2.375 0.166; H 3.766 2.620 -1.309; H 2.322 3.619 -1.028; H 1.833 1.797 -2.718; H 2.392 0.575 -1.565; H -1.369 2.324 -1.236; H -0.071 3.440 -0.733; H -0.185 2.906 -2.444"}}, {"species": "WF5(NEtMe)⁺", "spin": "doublet", "⟨S²⟩_in_ωB97M-V": 0.75, "starts_relaxed": {"by the learned potential": 23, "by DFT": 2}, "in_ωB97X-D3(BJ)": {"parts": [{"part": "W", "count": 1, "Hirshfeld_charge_e": 1.05, "Hirshfeld_spin": 0.03}, {"part": "F", "count": 4, "distances_Å": {"W–F": 1.821}, "Hirshfeld_charge_e": -0.12, "Hirshfeld_spin": 0.01}, {"part": "F", "count": 1, "distances_Å": {"W–F": 1.805}, "Hirshfeld_charge_e": -0.09, "Hirshfeld_spin": 0.0}, {"part": "NEtMe", "count": 1, "distances_Å": {"W–N": 2.155}, "Hirshfeld_charge_e": 0.5, "Hirshfeld_spin": 0.93}], "angles_degrees": {"F–W–F": [89, 90, 96, 97, 168], "F–W–N": [83, 84, 179]}, "zero_point_energy_eV": 3.351, "atoms_Å": "W 0.000 0.000 0.000; F -0.473 -1.107 1.366; F -1.722 -0.015 -0.589; F -0.121 1.529 0.951; F 0.492 0.782 -1.567; F 1.752 -0.316 0.380; C -1.792 -2.862 -2.164; C -0.511 -2.031 -2.382; N 0.176 -1.832 -1.120; C 1.008 -2.912 -0.653; H -2.494 -2.345 -1.496; H -1.564 -3.855 -1.753; H -2.276 -2.994 -3.142; H -0.760 -1.052 -2.814; H 0.174 -2.564 -3.061; H 2.052 -2.673 -0.941; H 0.979 -2.983 0.444; H 0.725 -3.865 -1.120"}}, {"species": "WF5(NEtMe)⁻", "spin": "doublet", "⟨S²⟩_in_ωB97M-V": 0.75, "starts_relaxed": {"by the learned potential": 23, "by DFT": 2}, "in_ωB97X-D3(BJ)": {"parts": [{"part": "W", "count": 1, "Hirshfeld_charge_e": 0.66, "Hirshfeld_spin": 0.79}, {"part": "F", "count": 4, "distances_Å": {"W–F": 1.918}, "Hirshfeld_charge_e": -0.27, "Hirshfeld_spin": 0.04}, {"part": "F", "count": 1, "distances_Å": {"W–F": 1.961}, "Hirshfeld_charge_e": -0.34, "Hirshfeld_spin": 0.05}, {"part": "NEtMe", "count": 1, "distances_Å": {"W–N": 1.955}, "Hirshfeld_charge_e": -0.24, "Hirshfeld_spin": 0.03}], "angles_degrees": {"F–W–F": [88, 89, 91, 177, 178], "F–W–N": [91, 92, 179]}, "zero_point_energy_eV": 3.306, "atoms_Å": "W 0.000 0.000 0.000; F -1.366 -1.346 0.045; F -0.961 0.980 -1.328; F -0.991 0.983 1.377; F 1.323 1.383 0.009; F 0.900 -0.938 1.400; C 0.179 -3.190 -2.225; C 0.327 -1.685 -2.459; N 0.986 -0.997 -1.362; C 2.418 -1.201 -1.301; H -0.392 -3.363 -1.300; H 1.159 -3.685 -2.127; H -0.357 -3.667 -3.064; H -0.670 -1.238 -2.591; H 0.888 -1.502 -3.400; H 2.893 -0.985 -2.279; H 2.857 -0.528 -0.551; H 2.683 -2.238 -1.017"}}], "run_times": ["ωB97X-D3(BJ) relaxations of a neutral species, with its vibrations, and its single points in four functionals and with spin–orbit coupling, and its ions at that structure, its Hartree–Fock orbitals and its dipole in small fields, in PySCF (18 atoms): 1,480 s on 16 vCPUs (AMD EPYC).", "search over the ions' shapes, conformers and spins, with the learned potential OrbMol-v2, 4 runs (6 to 18 atoms): 31 to 121 s each on 4 vCPUs (AMD EPYC).", "ωB97X-D3(BJ) relaxations of a cation, with its vibrations, and its single points in four functionals and with spin–orbit coupling, in PySCF (18 atoms): 1,175 s on 16 vCPUs (AMD EPYC).", "ωB97X-D3(BJ) relaxations of an anion, with its vibrations, and its single points in four functionals and with spin–orbit coupling, in PySCF (18 atoms): 1,577 s on 16 vCPUs (AMD EPYC).", "search over shapes, conformers and spins, with the learned potential OrbMol-v2 (17 atoms): 74 s on 4 vCPUs (AMD EPYC).", "ωB97X-D3(BJ) relaxations of a neutral species, with its vibrations, and its single points in four functionals and with spin–orbit coupling, and its ions at that structure, its Hartree–Fock orbitals and its dipole in small fields, in PySCF, 2 runs (6 to 17 atoms): 899 to 2,715 s each on 8 vCPUs (AMD EPYC).", "ωB97X-D3(BJ) relaxations of a cation, with its vibrations, and its single points in four functionals and with spin–orbit coupling, in PySCF, 2 runs (6 to 17 atoms): 441 to 946 s each on 8 vCPUs (AMD EPYC).", "ωB97X-D3(BJ) relaxations of an anion, with its vibrations, and its single points in four functionals and with spin–orbit coupling, in PySCF, 2 runs (6 to 17 atoms): 1,505 to 2,760 s each on 8 vCPUs (AMD EPYC).", "ωB97X-D3(BJ) relaxations of a neutral species, with its vibrations, and its single points in four functionals and with spin–orbit coupling, and its ions at that structure, its Hartree–Fock orbitals and its dipole in small fields, in PySCF, 2 runs (1 to 12 atoms): 14 to 809 s each on 4 vCPUs (AMD EPYC).", "ωB97X-D3(BJ) relaxations of a cation, with its vibrations, and its single points in four functionals and with spin–orbit coupling, in PySCF, 2 runs (1 to 12 atoms): 10 to 528 s each on 4 vCPUs (AMD EPYC).", "ωB97X-D3(BJ) relaxations of an anion, with its vibrations, and its single points in four functionals and with spin–orbit coupling, in PySCF, 2 runs (1 to 12 atoms): 13 to 595 s each on 4 vCPUs (AMD EPYC)."]}